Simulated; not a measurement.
{"formula": "SrBi6O4(PO4)4", "space_group": "P-1", "property": "point defect", "of": {"defect": "V on Bi's site", "site": ["Bi", "2i", 0.3322, 0.1262, 0.5102]}, "method": {"name": "HSE06 supercell at one k-point, with the atoms held where r²SCAN left them after a search in PBEsol, and corrected for its size", "program": "VASP 6.6.1, with our DFT code for the band gap and the permittivities, and pydefect 0.10.1 for the correction", "known_error": "Twelve levels of V to Ni in five semiconductors, none an oxide or halide, lay 0.2 eV too near the valence band on average and up to 0.75."}, "notes": ["Only the nearest neighbours are listed, so longer bonds may be left out.", "The remaining notes are on the crystal's structure and ground state.", "With spin–orbit coupling a gap in r²SCAN is usually too narrow, so it needn't be nearer the real one than the gap without."], "caution": "Some of these results are doubtful; see the notes after them.", "values": {"host_band_gap_eV": 4.93, "stable_charges": [2, 1, 0, -1, -2], "transition_levels": [{"charges": "+2/+1", "above_valence_band_eV": 1.59, "below_conduction_band_eV": 3.34}, {"charges": "+1/0", "above_valence_band_eV": 2.08, "below_conduction_band_eV": 2.85}, {"charges": "0/-1", "above_valence_band_eV": 3.49, "below_conduction_band_eV": 1.44}, {"charges": "-1/-2", "above_valence_band_eV": 4.48, "below_conduction_band_eV": 0.45}]}, "structure": {"cell": {"a": 6.979, "b": 7.625, "c": 9.215, "alpha": 107.25, "beta": 93.22, "gamma": 112.18}, "sites": [["Sr", "1a", 0, 0, 0], ["Bi", "2i", 0.1941, 0.6954, 0.6731], ["Bi", "2i", 0.3322, 0.1262, 0.5102], ["Bi", "2i", 0.4352, 0.7892, 0.0837], ["P", "2i", 0.0475, 0.2684, 0.7581], ["P", "2i", 0.3456, 0.3982, 0.2576], ["O", "2i", 0.0477, 0.7891, 0.4142], ["O", "2i", 0.1228, 0.8269, 0.1556], ["O", "2i", 0.1288, 0.261, 0.2782], ["O", "2i", 0.1493, 0.5005, 0.8333], ["O", "2i", 0.2123, 0.1779, 0.76], ["O", "2i", 0.3226, 0.9057, 0.9011], ["O", "2i", 0.353, 0.3261, 0.0844], ["O", "2i", 0.3737, 0.6196, 0.314], ["O", "2i", 0.4449, 0.9702, 0.6343], ["O", "2i", 0.4805, 0.6218, 0.6457]], "relaxed_in": "r²SCAN", "starting_structure": "a measured one from the Crystallography Open Database"}, "ground_state": {"method": "r²SCAN", "program": "our DFT code", "energy_above_hull_meV_per_atom": 0, "magnetic_order": "none"}, "notes_on_the_results": {"notes": ["Charges from +2 to −2 were calculated, in a supercell of 93 atoms whose images lie 10.1 Å apart. There, at one mean-value k-point, away from Γ, VASP relaxed 29 defect structures with PBEsol, and then, with r²SCAN, the best at each charge that the defect held. A relaxation stops, often at its first step in the second functional, once it is predicted to gain under 4 meV more in the first or 8 meV in the second, and that gain is counted. One that runs out of steps may have up to 50 meV left. The size correction (after Kumagai and Oba) uses a static permittivity of 17 to 58 by axis. Of three sites it is on the one that is lowest at a charge of +2, by 0.04 and 2.02 eV in PBEsol. Its other charges were started only there, and on another site its levels may differ.", "VASP then ran HSE06 on five of the defect's structures and on the perfect cell, with the atoms held. Those are the states that were stable in r²SCAN or might become so, with any other spin that lay lowest in PBEsol but that neither of the two could hold, and the hybrid hasn't tested any other charge. The valence-band top is the perfect cell's highest level, moved by r²SCAN's step from its k-point to the true top, and the gap of 4.9 eV is HSE06's by our DFT code. These values leave out spin–orbit coupling, which narrows the ground state's gap by 0.55 eV.", "As the Fermi level rises through the gap, the defect's charge goes from +2 to +1, then 0, then −1, then −2. (+2/+1) lies 1.59 eV above the valence-band top and 3.34 eV below the conduction-band bottom. (+1/0) lies 2.08 eV above the valence-band top and 2.85 eV below the conduction-band bottom. (0/−1) lies 3.49 eV above the valence-band top and 1.44 eV below the conduction-band bottom. (−1/−2) lies 4.48 eV above the valence-band top and 0.45 eV below the conduction-band bottom.", "Counting from the valence-band top, the study from r²SCAN's energies, in the same gap, has (+2/+1) at 2.07 eV; (+1/0) at 2.42 eV; (0/−1) at 3.57 eV; (−1/−2) at 4.46 eV.", "At a charge of +2, it has 5 O at 1.68 to 2.07 Å, where Bi had 5 O at 2.18 to 2.47 Å, and lies 0.7 Å off the site, and 2 O atoms have moved 0.6 to 0.8 Å towards the defect's site. At a charge of +1, with one unpaired electron and 89% of the atoms' spin on one V, it has 5 O at 1.82 to 2.19 Å, where Bi had 5 O at 2.18 to 2.47 Å, and lies 0.5 Å off the site, and one O atom has moved 0.9 Å towards the defect's site. At a charge of 0, with two unpaired electrons and 95% of the atoms' spin on one V, it has 5 O at 1.93 to 2.21 Å, where Bi had 5 O at 2.18 to 2.47 Å, and lies 0.4 Å off the site. At a charge of −1, with three unpaired electrons and 97% of the atoms' spin on one V, it has 6 O at 2.07 to 2.46 Å, where Bi had 5 O at 2.18 to 2.47 Å, and lies 0.3 Å off the site. At a charge of −2, with four unpaired electrons and 76% of the atoms' spin on one V, it has 5 O at 2.05 to 2.23 Å, where Bi had 5 O at 2.18 to 2.47 Å, and lies 0.3 Å off the site.", "At a charge of +2, HSE06 leaves a force of 0.9 eV/Å, net of any in the perfect cell, on an atom, so that state might gain up to some tenths of an eV by relaxing.", "At a charge of −2 at least one starting structure didn't settle, or rearranged the whole cell, and is left out. Where V has a partly filled d or f shell, its levels are less sure, since its structures and spins come from semilocal functionals, and a hybrid too can misplace such a shell.", "In the study in r²SCAN, the last electron at a charge of −2 is bound hardly more deeply, if at all, than one that traps itself in the perfect crystal, which gains 0.78 eV with its self-interaction avoided. So it may belong or pass to the host, and that charge may not be stable. In such a compound of Bi, HSE06's gap may be too wide as well as too narrow, and the levels' depths err with it.", "The remaining notes are on the crystal's structure and ground state.", "Without spin–orbit coupling, a wide gap in r²SCAN of an oxide of Bi is typically within about 10% of the measured edge of absorption."]}, "run_times": {"this_property": ["Our DFT code, r²SCAN single point (31 atoms, 24 k-points): 7 s on 16 vCPUs (AMD EPYC).", "Our DFT code, HSE06 single point with band energies (31 atoms, 18 k-points, bands at 4 k-points): 3.6 min on 16 vCPUs (AMD EPYC).", "Our DFT code, r²SCAN single point with band energies (31 atoms, 60 k-points, bands at 4 k-points): 19 s on 16 vCPUs (AMD EPYC).", "Our DFT code, r²SCAN DFPT Γ-point phonons, permittivity and Born charges with their ground state (31 atoms, 24 k-points, further k-points of its own for the field's response): 2.0 min on 16 vCPUs (AMD EPYC).", "pydefect, finite-size charge corrections, 29 runs: 2 to 3 s each on 4 vCPUs, summing to 69 s.", "Its runs, timed or not, include those on the perfect crystal, and the semilocal search for the defect's structures."]}}